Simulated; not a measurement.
{"formula": "HfS2", "space_group": "R-3m", "property": "point defect", "of": {"defect": "Al on Hf's site"}, "method": {"name": "DD-RSH-CAM supercell at one k-point, with the atoms held where r²SCAN+rVV10 left them after a search in PBEsol, and corrected for its size", "program": "VASP 6.6.1, with our DFT code for the band gap and the permittivities, and pydefect 0.10.1 for the correction", "known_error": "Four deep acceptors' levels were 0.4 to 1.2 eV deeper than measured."}, "notes": ["Charges from +1 to −1 were calculated, in a supercell of 48 atoms whose images lie 10.3 Å apart. There, at one mean-value k-point, away from Γ, VASP relaxed seven defect structures with PBEsol, and then, with r²SCAN+rVV10, the best at each charge that the defect held. A relaxation stops, often at its first step in the second functional, once it is predicted to gain under 4 meV more in the first or 8 meV in the second, and that gain is counted. One that runs out of steps may have up to 50 meV left. The size correction (after Kumagai and Oba) uses a static permittivity of 5 to 36 by axis.", "VASP then ran DD-RSH-CAM on three of the defect's structures and on the perfect cell, with the atoms held. Those are the states that were stable in r²SCAN or might become so, and the hybrid hasn't tested any other charge. The valence-band top is the perfect cell's highest level, moved by r²SCAN's step from its k-point to the true top, and the gap of 2.0 eV is DD-RSH-CAM's by our DFT code. These values leave out spin–orbit coupling, which hardly changes the ground state's gap. DD-RSH-CAM's share of exact exchange falls from 100% at short range to 14% at long range, which is the inverse of the crystal's electronic permittivity, and is half way between at 0.4 Å. Where a band edge is made of d levels whose shell isn't full, DD-RSH-CAM's gap can be far too wide: by 1 to 3 eV in the monoxides from MnO to NiO (Liu et al., 2020, J. Phys.: Condens. Matter 32, 015502). In our tests it is 0.7 eV too wide in TiO₂, whose shell is empty, and in LiCoO₂, whose cobalt has no moment, it is 6.5 eV where HSE06 gives 4.2.", "Only the nearest neighbours are listed, so longer bonds may be left out.", "The remaining notes are on the crystal's structure and ground state.", "The gap in r²SCAN+rVV10 is typically 20 to 30% too narrow, by our tests."], "caution": "Some of these results are doubtful; see the notes after them.", "values": {"host_band_gap_eV": 2.03, "stable_charges": [1, -1], "transition_levels": [{"charges": "+1/-1", "above_valence_band_eV": 0.46, "below_conduction_band_eV": 1.56}]}, "structure": {"cell": {"a": 3.633, "c": 18.021}, "sites": [["Hf", "3a", 0, 0, 0], ["S", "6c", 0, 0, 0.2536]], "relaxed_in": "r²SCAN+rVV10", "starting_structure": "a calculated one from the Alexandria database"}, "ground_state": {"method": "r²SCAN+rVV10", "program": "our DFT code", "energy_above_hull_meV_per_atom": 7, "magnetic_order": "none"}, "notes_on_the_results": {"notes": ["As the Fermi level rises through the gap, the defect's charge goes from +1 to −1. (+1/−1) lies 0.46 eV above the valence-band top and 1.56 eV below the conduction-band bottom. It takes more than one electron at once (negative U), and there the charge 0 lies 0.24 eV higher.", "Counting from the valence-band top, the study from r²SCAN+rVV10's energies, in HSE06's gap of 1.8 eV, has (+1/0) unsettled at 0.11 eV; (0/−1) at 0.19 eV. That puts (0/−1) 1.59 eV below HSE06's conduction-band bottom. That study's energy at a charge of 0 isn't plain r²SCAN's, whose self-interaction tends to spread a carrier. The trapped hole's energy is taken from its orbital, as calculated in the same structure without that carrier.", "At a charge of −1, it has 6 S at 2.44 to 2.47 Å, where Hf had 6 S at 2.54 Å. At a charge of +1, it has 6 S at 2.29 to 2.50 Å, where Hf had 6 S at 2.54 Å, and lies 0.5 Å off the site.", "The remaining notes are on the crystal's structure and ground state.", "The crystal lies 7 meV per atom above another structure of this formula, in space group P-3m1."]}, "run_times": {"this_property": ["Our DFT code, r²SCAN DFPT permittivity and Born charges with their ground state (3 atoms, 242 k-points, further k-points of its own for the field's response): 16 s on 4 vCPUs (AMD EPYC).", "Our DFT code, RPA@r²SCAN dielectric matrix at one q-point with its ground state (3 atoms, 16 k-points, 616 empty bands, 150 eV screening cutoff): 5 s on 4 vCPUs (AMD EPYC).", "Our DFT code, DD-RSH-CAM single point (3 atoms, 256 k-points): 21 s on 16 vCPUs (AMD EPYC).", "Our DFT code, DD-RSH-CAM's screened stand-in single point with band energies (3 atoms, 256 k-points, bands at 3 k-points): 23 s on 16 vCPUs (AMD EPYC).", "Our DFT code, r²SCAN single point, 2 runs (3 atoms): 3 s (196 k-points) and 4 s (500 k-points) on 4 vCPUs (AMD EPYC).", "Our DFT code, r²SCAN single point with band energies, 3 runs (3 atoms): from 5 s (196 k-points, bands at 16 k-points) to 6 s (196 k-points, bands at 99 k-points) on 4 vCPUs (AMD EPYC), summing to 16 s.", "Our DFT code, HSE06 single point with band energies (3 atoms, 256 k-points, bands at 3 k-points): 31 s on 16 vCPUs (AMD EPYC).", "Our DFT code, r²SCAN DFPT Γ-point phonons, permittivity and Born charges with their ground state (3 atoms, 242 k-points, further k-points of its own for the field's response): 21 s on 4 vCPUs (AMD EPYC).", "pydefect, finite-size charge corrections, 15 runs: 2 to 4 s each on 4 vCPUs, summing to 37 s.", "Its runs, timed or not, include those on the perfect crystal, and the semilocal search for the defect's structures."]}}